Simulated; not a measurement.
{"formula": "Fe4Al13", "space_group": "C2/m", "property": "relaxed structure and ground state", "method": {"name": "r²SCAN+D4", "program": "dft", "in_general": "The crystal is relaxed with density functional theory in a plane-wave PAW code, using r²SCAN+D4, with spin. That is r²SCAN, a meta-GGA functional, with the D4 correction for dispersion forces. DFT starts from a learned potential's guess (PET-MAD or PET-OMat) where that lies near the starting structure, and from the starting structure too where the guess goes far. A few collinear magnetic orders are tried wherever a moment survives, and the relaxation keeps the starting symmetry unless such an order lowers it. All this is at 0 K, for perfectly ordered crystals, without zero-point energy, spin–orbit coupling or a Hubbard U. D4 adds an attraction between pairs of atoms, whose strength goes by their elements, their numbers of neighbours and their estimated charges, and a term for triples. For many elements the pairs' strength can change abruptly with the number of neighbours, which put steps of up to 40 meV per atom in the energies of their measured crystals as we scaled the cells. Such steps turned up with Be, Na, Mg, K, Ca, Cr, Mn, Fe, Co, Ni, Rb, Sr, Tc, Ru, Pd, In, Sn, Cs, Ba, Eu, Re, Os, Tl and Pb, though seldom with some of them. Smaller ones, of up to about 7 meV per atom, also turned up with some of the other elements, most often Mo and W.", "caveats": ["In our tests, without D4, r²SCAN made most magnetic metals' net moments too large, a few by over half. A weak moment can be several times too large, and even a large one may not be real.", "r²SCAN puts the magnetic metals Cr, Fe and Co too low in energy beside many of their compounds, so one that has been made can seem unstable, most of all where that element is among its competing phases. In our tests, the formation energies of CoSb, Co₂P, Zr₂Co, HfCo₂, FeGe, FeSi and Cr₃Si lay about 0.1 to 0.2 eV per atom above measured ones, but those of Pt's alloys with Cr or Fe (CrPt₃, FePt, FePt₃ and Fe₃Pt) lay about as far below."]}, "notes": ["r²SCAN puts the magnetic metals Cr, Fe and Co too low in energy beside many of their compounds, so one that has been made can seem unstable, most of all where that element is among its competing phases. In our tests, the formation energies of CoSb, Co₂P, Zr₂Co, HfCo₂, FeGe, FeSi and Cr₃Si lay about 0.1 to 0.2 eV per atom above measured ones, but those of Pt's alloys with Cr or Fe (CrPt₃, FePt, FePt₃ and Fe₃Pt) lay about as far below.", "In our tests, without D4, r²SCAN made most magnetic metals' net moments too large, a few by over half. A weak moment can be several times too large, and even a large one may not be real.", "The dispersion term of r²SCAN+D4 can change abruptly with an atom's number of neighbours. As we scaled measured crystals' cells, this put steps of up to 39 meV per atom in the energies of some with Fe. We didn't check this crystal or its elements' references for such a step. One could make its cell and energy wrong."], "values": {"volume_Å3_per_atom": 14.04, "density_g_per_cm3": 3.99, "formation_energy_eV_per_atom": -0.228, "band_gap_eV": 0.0, "magnetic_order": "antiferromagnetic", "net_spin_moment_μB_per_formula_unit": 0.0, "largest_atomic_spin_moment_μB": 1.26}, "structure": {"cell": {"a": 15.29, "b": 7.987, "c": 12.311, "beta": 107.75}, "sites": [["Fe", "4i", 0.098, 0, 0.5152], ["Fe", "4i", 0.0981, 0, 0.876], ["Fe", "4i", 0.4101, 0, 0.5123], ["Fe", "4i", 0.4154, 0, 0.1172], ["Fe", "8j", 0.1802, 0.2947, 0.2226], ["Al", "2a", 0, 0, 0], ["Al", "4h", 0, 0.2482, 0.5], ["Al", "4i", 0.02, 0, 0.6703], ["Al", "4i", 0.1732, 0, 0.217], ["Al", "4i", 0.1941, 0, 0.7279], ["Al", "4i", 0.2602, 0, 0.5427], ["Al", "4i", 0.2631, 0, 0.9631], ["Al", "4i", 0.415, 0, 0.7129], ["Al", "4i", 0.4261, 0, 0.9198], ["Al", "4i", 0.4331, 0, 0.3258], ["Al", "8j", 0.0077, 0.2329, 0.1699], ["Al", "8j", 0.1326, 0.2105, 0.3903], ["Al", "8j", 0.1379, 0.2176, 0.0222], ["Al", "8j", 0.1785, 0.2816, 0.8346], ["Al", "8j", 0.1857, 0.284, 0.6115]], "relaxed_in": "r²SCAN+D4", "starting_structure": "a calculated one from the Materials Project", "before_relaxation": {"space_group": "C2/m", "cell": {"a": 15.302, "b": 7.987, "c": 12.301, "beta": 107.75}, "sites": [["Fe", "4i", 0.0967, 0, 0.5145], ["Fe", "4i", 0.0979, 0, 0.8763], ["Fe", "4i", 0.4092, 0, 0.5121], ["Fe", "4i", 0.4154, 0, 0.118], ["Fe", "8j", 0.1806, 0.2944, 0.2231], ["Al", "2a", 0, 0, 0], ["Al", "4h", 0, 0.251, 0.5], ["Al", "4i", 0.0206, 0, 0.6709], ["Al", "4i", 0.1748, 0, 0.2184], ["Al", "4i", 0.1942, 0, 0.7283], ["Al", "4i", 0.2599, 0, 0.544], ["Al", "4i", 0.263, 0, 0.9627], ["Al", "4i", 0.4147, 0, 0.7135], ["Al", "4i", 0.426, 0, 0.9202], ["Al", "4i", 0.434, 0, 0.3266], ["Al", "8j", 0.0072, 0.2342, 0.1689], ["Al", "8j", 0.1318, 0.2133, 0.3906], ["Al", "8j", 0.1376, 0.2186, 0.0223], ["Al", "8j", 0.1778, 0.2797, 0.8352], ["Al", "8j", 0.1853, 0.2827, 0.6111]]}}, "notes_on_the_results": {"notes": ["Relaxed Fe₄Al₁₃: space group C2/m, 51 atoms in the primitive cell, 14.04 Å³ per atom, 3.99 g/cm³", "Neighbours: Fe1 and Fe3 have 10 Al at 2.40 to 2.77 Å and 1 Fe at 2.85 to 2.91 Å. Fe2 has 10 Al at 2.42 to 2.69 Å. Fe4 has 11 Al at 2.44 to 2.80 Å. Fe5 has 9 Al at 2.36 to 2.58 Å. Al1 has 2 Fe at 2.44 Å and 10 Al (4 at 2.68, 4 at 2.78 and 2 at 3.14 Å) [distorted cuboctahedron]. Al2 has 4 Fe (2 at 2.46 and 2 at 2.47 Å) and 8 Al (4 at 2.77, 2 at 2.83 and 2 at 2.89 Å). Al3 has 3 Fe (1 at 2.44, 1 at 2.45 and 1 at 2.54 Å) and 7 Al (1 at 2.54, 2 at 2.79 and 4 at 2.83 Å). Al4 has 2 Fe at 2.36 Å (175° apart) and 11 Al at 2.88 to 3.14 Å. Al5 and Al9 have 4 Fe at 2.46 to 2.67 Å and 7 Al at 2.50 to 2.76 Å. Al6 and Al7 have 2 Fe at 2.40 to 2.52 Å and 10 Al at 2.64 to 2.95 Å. Al8 has 4 Fe (1 at 2.45, 2 at 2.48 and 1 at 2.79 Å) and 7 Al at 2.50 to 2.64 Å. Al10 has 3 Fe (1 at 2.43, 1 at 2.50 and 1 at 2.61 Å) and 7 Al at 2.51 to 2.89 Å. Al11 has 3 Fe (1 at 2.42, 1 at 2.53 and 1 at 2.56 Å) and 9 Al at 2.64 to 3.08 Å. Al12, Al14 and Al15 have 3 Fe at 2.44 to 2.77 Å and 9 Al at 2.62 to 3.08 Å. Al13 has 3 Fe (1 at 2.43, 1 at 2.44 and 1 at 2.80 Å) and 9 Al at 2.62 to 3.08 Å.", "Formation energy: −0.228 eV per atom, from ferromagnetic bcc Fe (space group Im-3m) and fcc Al (space group Fm-3m).", "Magnetism: antiferromagnetic, with no net moment. Spins are parallel out to 3.28 Å, and opposed in all of the Fe2–Fe4 pairs at 4.00 Å and in all of the Fe1–Fe3 pairs at 4.01 Å. The moments within atomic spheres, whose radii are about 0.4 of each atom's shortest bond and so grow with it, are Fe1 ±1.08, Fe2 ±0.86, Fe3 ±1.26, Fe4 ±0.97, Fe5 ±0.88, Al4 ±0.04 μB.", "This is the lowest state found from 65 collinear starts. On the structure relaxed from parallel spins, rougher runs with fewer k-points give the states these energies in meV per Fe, by the share of pairs that are opposed: none of Fe1–Fe1 at 2.87 Å, none of Fe2–Fe4 at 3.99 Å, none of Fe1–Fe3 at 4.00 Å, all of Fe4–Fe4 at 4.43 Å and all of Fe1–Fe3 at 4.78 Å (0.3 to 0.9 μB on only 2/3 of the Fe), −4.0; none of Fe1–Fe1 at 2.87 Å, none of Fe2–Fe4 at 3.99 Å, none of Fe1–Fe3 at 4.00 Å, none of Fe4–Fe4 at 4.43 Å and all of Fe1–Fe3 at 4.78 Å (0.4 to 0.9 μB on only 2/3 of the Fe), −2.9; this order (none of Fe1–Fe1 at 2.87 Å, all of Fe2–Fe4 at 3.99 Å, all of Fe1–Fe3 at 4.00 Å, none of Fe4–Fe4 at 4.43 Å and none of Fe1–Fe3 at 4.78 Å), −2.8; parallel (0.4 to 0.9 μB on only half of the Fe), 0; all of Fe1–Fe1 at 2.87 Å, all of Fe2–Fe4 at 3.99 Å, none of Fe1–Fe3 at 4.00 Å, none of Fe4–Fe4 at 4.43 Å and none of Fe1–Fe3 at 4.78 Å (0.4 to 0.8 μB on Fe), +7.3. With each relaxed and with the full k-points, this state lies 5.8 meV per Fe below parallel spins. The order that is lowest in the list ends 2.8 meV per Fe above this one. The list leaves out further states, from −1.2 up.", "Band gap (r²SCAN+D4): none, so it is a metal. The density of states at the Fermi level, averaged over about 0.1 eV, is 0.32 per eV per atom."]}, "run_times": {"this_calculation": ["The learned potential PET-OMat, first guess at the structure, which DFT may not use (51 atoms): 12 s on 4 vCPUs (AMD EPYC).", "r²SCAN+D4 single point, 26 runs: from 17 s (51 atoms, 15 k-points, spin-polarised) to 4.3 min (102 atoms, 80 k-points, spin-polarised) on 16 vCPUs, summing to 45 min.", "r²SCAN+D4 relaxation, 5 runs (spin-polarised): from 92 s to 4.3 min (both of those: 51 atoms, 72 k-points, 5 steps) on 16 vCPUs, summing to 13 min.", "r²SCAN+D4 single point, 46 runs (spin-polarised, light settings): from 1.8 min to 42 min (both of those: 51 atoms, 64 k-points) on 16 vCPUs, summing to 5.4 h.", "r²SCAN+D4 single point, 4 runs (spin-polarised, light settings): from 5.2 min (102 atoms, 30 k-points) to 8.3 min (51 atoms, 64 k-points) on 32 vCPUs (AMD EPYC), summing to 27 min.", "r²SCAN+D4 single point, with its SCF unconverged, 2 runs (51 atoms, 64 k-points, spin-polarised, light settings): 10 to 12 min each on 16 vCPUs (AMD EPYC).", "r²SCAN+D4 relaxation (51 atoms, 64 k-points, spin-polarised, 8 steps): 15 min on 16 vCPUs (AMD EPYC).", "r²SCAN+D4 relaxation (51 atoms, 64 k-points, spin-polarised, 11 steps): 2.2 h on 32 vCPUs (Intel Xeon).", "r²SCAN+D4 relaxation, with its SCF unconverged (51 atoms, 64 k-points, spin-polarised, 6 steps): 30 min on 16 vCPUs (AMD EPYC).", "r²SCAN+D4 single point with band energies (102 atoms, 80 k-points, bands at 70 k-points, spin-polarised): 6.7 min on 16 vCPUs (AMD EPYC).", "Together these used 208 vCPU-hours."]}}